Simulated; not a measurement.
{"formula": "Dy2Fe2Si2C", "space_group": "C2/m", "property": "plasma frequency and Fermi velocity", "method": {"name": "r²SCAN", "program": "Our DFT code and BoltzTraP2 26.3.1", "known_error": "In our tests on 28 metals, its plasma frequencies missed the measured ones by 13% in the median and were mostly too high, most of all in the magnets Fe and FeSn, at 1.7 and 2.6 times the measured."}, "notes": ["BoltzTraP2 interpolated the bands from 11204 irreducible k-points. The sums over the Fermi surface are at 300 K, without spin–orbit coupling, averaged over magnetic domains. The plasma frequency is Drude's, unscreened. All electrons are taken to have one mean free path λ, which isn't calculated. Correlations that make electrons heavier are left out.", "These are the figures of the magnetic order that is given, and can change much with that order.", "The remaining notes are on the crystal's structure and ground state.", "Dy is calculated as trivalent, with its 4f electrons held in the core, so their moment and levels are left out. Its PAW file is pslibrary's, regenerated with an added f projector that was set by agreement with VASP.", "r²SCAN can give a metal moments that are too large, or that the real one lacks, and can choose the wrong order."], "caution": "The crystal's structure or ground state is in some doubt; see the notes after the results.", "structure": {"cell": {"a": 10.674, "b": 3.93, "c": 6.788, "beta": 130.13}, "sites": [["Dy", "4i", 0.4415, 0, 0.7076], ["Fe", "4i", 0.2011, 0, 0.098], ["Si", "4i", 0.1589, 0, 0.7132], ["C", "2a", 0, 0, 0]], "relaxed_in": "r²SCAN", "starting_structure": "a calculated one from the Materials Project"}, "values": {"plasma_frequency_eV": 1.53, "rms_fermi_velocity_1e5_m_per_s": 2.09, "resistivity_times_mean_free_path_1e-16_ohm_m2": 48.6, "lowest_plasma_frequency_eV": 1.24, "highest_plasma_frequency_eV": 1.71, "resistivity_times_mean_free_path_along_best_axis_1e-16_ohm_m2": 38.2, "resistivity_times_mean_free_path_along_worst_axis_1e-16_ohm_m2": 70.6}, "ground_state": {"method": "r²SCAN", "program": "our DFT code", "energy_above_hull_meV_per_atom": 0, "magnetic_order_without_4f_moments": "antiferromagnetic"}, "notes_on_the_results": {"notes": ["The plasma frequency is 1.71 eV at 6° from the normal to the bc plane, 1.59 along b and 1.24 at 6° from c, with a root mean square of 1.53.", "The resistivity times λ is 38.2 × 10⁻¹⁶ Ω m² at 4° from the normal to the bc plane, 46.7 along b and 70.6 at 4° from c, with a harmonic mean of 48.6.", "The remaining notes are on the crystal's structure and ground state.", "In its magnetic order, a distortion shifts atoms by up to 0.02 Å, which is averaged out in the structure that is given."]}, "run_times": {"this_property": ["Our DFT code, r²SCAN single point with band energies, 31 runs (14 atoms, 486 k-points, spin-polarised): from 39 s (bands at 492 k-points) to 1.9 min (bands at 660 k-points) on 16 vCPUs, summing to 32 min.", "BoltzTraP2, band interpolation and Boltzmann transport, 3 runs (14 atoms, 12 bands): from 3 s (162 irreducible k-points) to 9 s (1,284 irreducible k-points) on 4 vCPUs (AMD EPYC), summing to 16 s.", "BoltzTraP2, band interpolation and Boltzmann transport, 2 runs (14 atoms, 12 bands): 30 s (3,968 irreducible k-points) and 4.7 min (11,204 irreducible k-points) on 32 vCPUs.", "Together these used 11 vCPU-hours."]}}